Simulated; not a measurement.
{"formula": "C14H14FeO7", "space_group": "P2_1", "property": "refractive index and optical absorption", "method": {"name": "r²SCAN+rVV10 by independent particles, moved to HSE06's gap, without excitons, local fields, phonons or spin–orbit coupling", "program": "dft"}, "notes": ["The onsets rest on HSE06's gap, which is too narrow in such crystals, and leave out excitons, which lower a real edge and so take back much of that error, or reverse it. In our two tests, that gap lay 0.3 and 0.4 eV above the measured edge of absorption.", "Coordinates of k are in the reciprocal axes of the conventional cell.", "The remaining notes are on the crystal's structure and ground state.", "In a crystal of molecules, the gap in r²SCAN+rVV10 was typically 35 to 45% narrower than by G₀W₀ in our tests."], "caution": "Some of these results are doubtful; see the notes after them.", "values": {"refractive_index_at_long_wavelengths": 1.72, "electronic_permittivity": 2.97, "refractive_index_at_589_nm": 1.76, "refractive_index_at_589_nm_by_polarisation": {"at 46° from c": 1.73, "at 25° from a": 1.77, "along b": 1.77}, "birefringence_at_long_wavelengths": 0.035, "birefringence_at_589_nm": 0.038, "abbe_number": 29, "onset_of_direct_absorption_at_1_per_μm_eV": 4.62, "onset_above_band_gap_eV": 0.0, "onset_of_direct_absorption_at_10_per_μm_eV": 4.62, "direct_absorption_at_589_nm_per_μm": 0, "efficiency_of_an_ideal_solar_cell_0.5_μm_thick_by_direct_absorption_percent": 0.0}, "structure": {"cell": {"a": 9.948, "b": 7.056, "c": 10.472, "beta": 110.22}, "sites": [["Fe", "2a", 0.1367, 0.0055, 0.3119], ["H", "2a", 0.2198, 0.1157, 0.0943], ["H", "2a", 0.1861, 0.7735, 0.0506], ["H", "2a", 0.2063, 0.5205, 0.6916], ["H", "2a", 0.2127, 0.5673, 0.2323], ["H", "2a", 0.2886, 0.7146, 0.801], ["H", "2a", 0.288, 0.4644, 0.0372], ["H", "2a", 0.3221, 0.0005, 0.7496], ["H", "2a", 0.3299, 0.2421, 0.7101], ["H", "2a", 0.3408, 0.1722, 0.8773], ["H", "2a", 0.3678, 0.2354, 0.328], ["H", "2a", 0.3959, 0.543, 0.7541], ["H", "2a", 0.4019, 1.0098, 0.5239], ["H", "2a", 0.4442, 0.3278, 0.1157], ["H", "2a", 0.4361, 0.4795, 0.9795], ["C", "2a", 0.0016, 0.8576, 0.2063], ["C", "2a", 0.0544, 0.2231, 0.2483], ["C", "2a", 0.088, 0.0332, 0.4592], ["C", "2a", 0.2527, 0.0163, 0.1785], ["C", "2a", 0.2753, 0.8167, 0.1414], ["C", "2a", 0.2815, 0.65, 0.4931], ["C", "2a", 0.2862, 0.781, 0.3842], ["C", "2a", 0.2934, 0.6794, 0.2604], ["C", "2a", 0.295, 0.6209, 0.7207], ["C", "2a", 0.3343, 0.0884, 0.3098], ["C", "2a", 0.3511, 0.9643, 0.4195], ["C", "2a", 0.3705, 0.1358, 0.7896], ["C", "2a", 0.4047, 0.4645, 0.0688], ["C", "2a", 0.4691, 0.623, 0.1694], ["O", "2a", -0.0024, 0.3603, 0.2], ["O", "2a", 0.0502, 0.0597, 0.5494], ["O", "2a", 0.0854, 0.2637, 0.867], ["O", "2a", 0.2752, 0.4787, 0.4822], ["O", "2a", 0.2877, 0.7412, 0.608], ["O", "2a", 0.4072, 0.8015, 0.1152], ["O", "2a", 0.4327, 0.5987, 0.2886]], "relaxed_in": "r²SCAN+rVV10", "starting_structure": "a measured one from the Crystallography Open Database"}, "ground_state": {"method": "r²SCAN+rVV10", "program": "dft", "energy_above_hull_meV_per_atom": 257, "magnetic_order": "none"}, "notes_on_the_results": {"notes": ["The shift to HSE06's gap, of 1.10 eV, is probably set by d or f levels. It would then be false for the other transitions, and this spectrum far from the real one.", "Every transition is moved up by 1.10 eV, which makes the least direct gap 4.62 eV, as in HSE06. That is also its band gap.", "The transition across r²SCAN+rVV10's least direct gap, at the zone-boundary point k = (0, 0.5, 0.5), is weak: its Kane energy 2|p|²/m is 0.48 eV, as a mean over polarisations. Several states lie at each end, and the Kane energy is summed over those at one end. The first transition at that point whose mean Kane energy is 1 eV or more lies 0.67 eV higher. But absorption is strong just above that gap, so the transition across the least direct gap doesn't describe the edge.", "The polarisations' onsets lie close together: their spread, from where one reaches 1 per μm to where all do, is 0.01 eV.", "Up to 12 eV, the mean ε₂, smoothed by 0.1 eV, has 5 peaks, of which the lowest in energy and the most prominent are 2.1 at 5.3 eV, 3.8 at 6.5 eV, 2.6 at 7.5 eV and 1.4 at 8.2 eV.", "If this gap lies between the filled and the empty d levels of Fe, HSE06 may overstate it, since in pyrite it sets such levels over 1 eV farther apart than GW does (Zhang and Jiang, 2021, Front. Chem. 9, 747972). The onsets would then be too high, and the index too low.", "The remaining notes are on the crystal's structure and ground state.", "Its volume ends 6% smaller than in the measured structure from which it began. The calculation leaves out thermal and zero-point expansion."], "on_the_method": {"known_error": "In our test on pyrite, in which so large a shift was set by d levels, this method put the edge of absorption over 1 eV too high."}}, "run_times": {"this_property": ["HSE06 single point with band energies (72 atoms, 12 k-points, bands at 7 k-points): 79 s on 32 vCPUs (Intel Xeon).", "r²SCAN+rVV10 single point with independent-particle optics (72 atoms, 24 k-points, 308 bands, k·p interpolation between the k-points): 1.7 min on 16 vCPUs (Intel Xeon).", "r²SCAN+rVV10 single point with independent-particle optics (72 atoms, 24 k-points, 1 k-point for the optics, 117 empty bands): 54 s on 16 vCPUs (Intel Xeon).", "Together these used 84 vCPU-minutes."]}}